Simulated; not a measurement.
{"fragment": "Co(CH3N(CH3)CH2CHN(CH3)CH3)", "formula": "CoC6H15N2", "face": "CoSi₂(110)", "about": "Part of a network of reactions for the thermal atomic layer deposition of CoSi2 on itself. The slab was cut from the crystal at rev-vdW-DF2's lattice (a = 5.349 Å), and is 7.6 Å thick, with its lowest 60% of atoms held and Co and Si outermost. In rev-vdW-DF2 its surface energy is 16% above that of the lowest face that was tried, (111), at chemical potentials midway between those of the film's equilibria with its two neighbouring solids. In rev-vdW-DF2's tests of this slab with Cl, CO and an adatom, a finer k-mesh than the energies' moved an energy of adsorption by up to 0.03 eV (1.8%), a wider cell (where the site was the same) by 0.02 eV (1.3%), and more held layers by 0.03 eV (1.8%), where the percentages are of those energies' mean size.", "method": "Plane-wave PAW DFT. rev-vdW-DF2 made the structures and vibrations, from starts that learned potentials proposed, and r²SCAN+rVV10, optB88-vdW and RPBE are single points on those structures. optB88-vdW is close kin to rev-vdW-DF2, so their agreement shows little, and RPBE has no dispersion, so it binds large fragments too weakly. A star marks what is adsorbed. Each fragment is alone in its cell on a clean face, where a film that grows is crowded and rough. Energies are electronic, with no zero-point energy unless they say so. The slab is Co30Si60, with its lowest 54 atoms held, in a cell of 1.21 nm² by 25 Å, with a dipole correction. Its k-mesh is 2×2 shifted for structures and 3×3 shifted for energies, which are extrapolated from a Gaussian smearing of 0.2 eV. Each energy had a search for lower electronic states. rev-vdW-DF2's also tested for a magnet, and the other methods have spin only where it found one. Free molecules and solids were relaxed in rev-vdW-DF2 too, in cells and meshes of their own, and each method has one cutoff for them and the slab. Atoms count as bonded within 1.22 times the sum of their covalent radii plus 0.1 Å, and hollows of different stacking aren't told apart. Wavenumbers are with the slab held still, so by the reduced mass the stretch of a bond to one of its atoms is too low, by up to about half where that atom is much the lighter.", "search": "The learned potential PET-MAD relaxed 112 starts, which were made by docking it at random sites. It then tried 96 changes to the lowest. Another learned potential relaxed 144 more starts. DFT relaxed 5 of the proposed structures. Its state came from none of those searches' starts, but from a second search or a saddle's descent.", "known_errors": ["Against 9 binding energies of H, O and small molecules on Ru, Rh and Ir, derived from measurements, the mean absolute error was 0.33 eV (29% of the mean size) in rev-vdW-DF2, 0.49 (43%) in r²SCAN+rVV10, 0.33 (29%) in optB88-vdW and 0.29 (25%) in RPBE. In rev-vdW-DF2, all of them were too strong. RPBE's error is mostly that of NH₃ and two alkanes, which it binds too weakly or not at all. In rev-vdW-DF2, 7 differences between them of over 0.2 eV (0.61 on average) were 25% off, and 100% had the right sign. So rev-vdW-DF2 missed our pass mark (0.2 eV and 25%, with differences under 50% off and 85% right in sign). Trends between faces are barely tested. No measured case had a halogen, a precursor or a large ligand, or was on Mo or a compound.", "In all 26 whole reactions that were checked against tabulated enthalpies (of metal halides, carbonyls and RuO₄), all four methods put the way from the gaseous precursor to the film too far uphill, by a mean 1.6 to 1.9 eV a molecule (47% to 57% of the mean size). Their spread doesn't show this error, and how it's shared among the steps is unknown.", "A random 75 early fragments were searched again, about three times as hard and from another seed. In rev-vdW-DF2 that found a state over 0.1 eV lower (3% of a mean formation energy) in 6 of them, by at most 0.8 eV. The larger ones among them had had about 50 to 65 starts on PET-MAD, where later ones have 112."], "first_starts_that_became_something_else_on_PET-MAD": {"CoH(CH3N(CH3)CH2CHN(CH2)CH3)*": 15, "Co(CH3N(CH3)CH2CHN(CH2)CH3)* + H*": 1}, "formation_energy_eV": {"reaction": "Co(solid) + 6 CH4(g) + 2 NH3(g) → Co(CH3N(CH3)CH2CHN(CH3)CH3)* + 7.5 H2(g)", "rev-vdW-DF2": 3.55, "r²SCAN+rVV10": 4.13, "optB88-vdW": 3.56, "RPBE": 6.69, "range": "3.14 eV, 70% of their mean size (0.58 eV without RPBE)", "signs": "agree"}, "in_rev-vdW-DF2": {"bonded": "Co to 4 Co and 6 Si; C to 1 Si; N to 1 Co", "bonds_to_the_slab_Å": {"Co1–Si(s)": [2.34, 2.36, 2.48, 2.48, 2.52, 2.53], "Co1–Co(s)": [2.63, 2.7, 2.7, 2.74], "C11–Si(s)": [1.94], "N16–Co(s)": [2.23]}, "own_bonds_Å": {"Co1–N6": 2.16, "C2–N6": 1.48, "N6–C7": 1.48, "N6–C11": 1.52, "C11–C13": 1.53, "C13–N16": 1.49, "N16–C17": 1.48, "N16–C21": 1.48}, "bader_charge_e": -0.47, "bader_charges_e": {"Co1": 0.01, "C2": 0.29, "N6": -0.91, "C7": 0.29, "C11": -0.31, "C13": 0.29, "N16": -0.92, "C17": 0.29, "C21": 0.29}, "work_function_eV": {"clean": 5.09, "with_it": 3.61}, "d_band_centre_of_the_bonded_atoms_when_clean_eV": -1.29, "largest_move_of_a_slab_atom_Å": 0.26, "poses_and_their_eV_above_it_on_the_structures_mesh": [["Co to 4 Co and 6 Si; C to 1 Si; N to 1 Co", 0.0], ["Co to 4 Co and 6 Si; N to 1 Si; N to 1 Co", 0.38], ["Co to 4 Co and 6 Si; N to 1 Co; N to 1 Si", 0.43], ["Co to 4 Co and 6 Si; N to 1 Si (×2)", 0.44], ["Co to 4 Co and 6 Si; C to 1 Si", 0.52]], "structure_Å": "Co1 0.00 0.00 0.12; C2 -0.57 -0.99 3.00; H3 -0.19 -1.26 4.01; H4 -1.31 -0.18 3.10; H5 -1.06 -1.85 2.55; N6 0.55 -0.52 2.15; C7 1.16 0.64 2.83; H8 2.05 0.99 2.28; H9 1.44 0.39 3.87; H10 0.43 1.46 2.84; C11 1.54 -1.64 1.90; H12 0.99 -2.59 2.00; C13 2.78 -1.66 2.79; H14 3.36 -0.74 2.65; H15 2.53 -1.75 3.87; N16 3.68 -2.79 2.42; C17 3.15 -4.04 3.02; H18 3.09 -3.94 4.12; H19 3.83 -4.88 2.76; H20 2.16 -4.28 2.61; C21 5.01 -2.54 3.04; H22 5.45 -1.63 2.60; H23 4.90 -2.41 4.13; H24 5.67 -3.38 2.83; Co(s) -0.60 1.64 -1.85; Co(s) 0.70 -1.85 -1.78; Si(s) 1.32 0.37 -1.94; Si(s) -1.27 -0.56 -1.93; Co(s) 2.56 0.82 -0.11; Co(s) -2.51 -0.98 -0.05; Si(s) -1.96 1.27 0.03; Si(s) -0.75 -2.39 -0.14; Si(s) 0.73 2.24 -0.06; Si(s) 2.08 -1.43 0.04; Co(s) 3.90 -2.91 0.21"}, "run_times": ["a search for a fragment's poses with the learned potential PET-MAD (114 atoms): 1,478 s on 16 vCPUs (AMD EPYC).", "relaxations with a learned potential, and not DFT (114 atoms): 36 s on one shared H100.", "rev-vdW-DF2 relaxation of a slab, 6 runs (90 to 114 atoms): 25 to 323 s each on 16 vCPUs (AMD EPYC, Intel Xeon).", "rev-vdW-DF2 single point on a slab, with a search for lower electronic states, 3 runs (90 to 114 atoms): 59 to 470 s each on 16 vCPUs (AMD EPYC, Intel Xeon).", "r²SCAN+rVV10 single point on a slab, with a search for lower electronic states, 2 runs (90 to 114 atoms): 132 to 298 s each on 16 vCPUs (AMD EPYC, Intel Xeon).", "optB88-vdW single point on a slab, with a search for lower electronic states, 2 runs (90 to 114 atoms): 46 to 154 s each on 16 vCPUs (AMD EPYC, Intel Xeon).", "RPBE single point on a slab, with a search for lower electronic states, 2 runs (90 to 114 atoms): 38 to 54 s each on 16 vCPUs (AMD EPYC).", "rev-vdW-DF2 force constants of an adsorbate by finite differences in the DFT code, 4 runs (114 atoms): 446 to 1,151 s each on 16 vCPUs (AMD EPYC, Intel Xeon)."]}